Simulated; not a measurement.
{"formula": "SrMg2Ag9", "space_group": "R-3m", "property": "Bader charges", "method": {"name": "r²SCAN, with Bader's analysis of the density", "program": "our DFT code", "known_error": "In our tests on over 100 crystals, our DFT code's and VASP's mean charges of an element differed by 0.01 e in the median, and by about 0.3 e at most, in perchlorates, where our DFT code's match a calculation with all the electrons."}, "notes": ["Sites are numbered by element in the order of the structure's list, and are given only where an element's atoms differ by 0.05 e or more.", "A Bader charge is not an oxidation state: in a salt it's usually smaller, and in an alloy it also counts how the atoms share the space.", "Our own script averages the atoms' charges, and gives any maximum of the density on a bond between two like atoms of a non-metal or metalloid to those atoms.", "Electrons between the atoms, as in an electride, count as an atom's unless the density has a maximum there."], "values": {"mean_charges_e": {"Sr": 1.42, "Mg": 1.42, "Ag": -0.47}, "charges_of_unlike_sites_e": {"Ag1": -0.6, "Ag2": -0.31, "Ag3": -0.51}, "mean_basin_volumes_Å3": {"Sr": 19.5, "Mg": 9.3, "Ag": 22.9}}, "structure": {"cell": {"a": 5.594, "c": 27.064}, "sites": [["Sr", "3a", 0, 0, 0], ["Mg", "6c", 0, 0, 0.148], ["Ag", "3b", 0, 0, 0.5], ["Ag", "6c", 0, 0, 0.3337], ["Ag", "18h", 0.1642, 0.8358, 0.247]], "relaxed_in": "r²SCAN", "starting_structure": "a calculated one from the Alexandria database"}, "ground_state": {"method": "r²SCAN", "program": "our DFT code", "energy_above_hull_meV_per_atom": 52, "magnetic_order": "none"}, "run_times": {"this_property": ["Our DFT code, r²SCAN single point with Bader charges (12 atoms, 392 k-points): 70 s on 4 vCPUs (Intel Xeon)."]}}